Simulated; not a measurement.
{"formula": "YBiSe3", "space_group": "P2_1/m", "property": "electronic permittivity and Born charges", "method": {"name": "HSE06 perturbation theory, with the ions held, on the structure from r²SCAN+rVV10", "program": "dft", "known_error": "In our tests of HSE06 on 19 crystals without moments, the electronic permittivity was typically 2% from the measured one, and at worst 35% too low."}, "notes": ["The indices and the reflectance, at normal incidence, hold well below the gap and above the vibrations, and the polarisability is by Clausius and Mossotti's relation. A single permittivity is a mean over directions, and the single index and the reflectance follow from the mean electronic permittivity. The principal indices are listed lowest first, and the birefringence is their spread.", "Tensors have x along a and y in the plane of a and b, and a Born tensor is that of the atom at its site's listed position, with a row for each direction of the field. An element's sites are numbered in the structure's order.", "The structure's stability wasn't tested in HSE06.", "The values leave out spin–orbit coupling.", "The remaining notes are on the crystal's structure and ground state.", "Without spin–orbit coupling, the gap in r²SCAN+rVV10 of a compound of Pb, Bi or Po can be far wider than the real one, as it is in PbTe and Bi₂Te₃.", "With spin–orbit coupling a gap in r²SCAN+rVV10 is usually too narrow, so it needn't be nearer the real one than the gap without."], "structure": {"cell": {"a": 7.117, "b": 4.118, "c": 10.389, "beta": 100.81}, "sites": [["Y", "2e", 0.235, 0.25, 0.4784], ["Bi", "2e", 0.3505, 0.25, 0.8555], ["Se", "2e", 0.5559, 0.25, 0.3531], ["Se", "2e", 0.748, 0.25, -0.0154], ["Se", "2e", 0.9761, 0.25, 0.6638]], "relaxed_in": "r²SCAN+rVV10", "starting_structure": "a calculated one from the Alexandria database"}, "values": {"electronic_permittivity": 8.46, "refractive_index": 2.91, "principal_refractive_indices": [2.547, 3.046, 3.1], "birefringence": 0.553, "reflectance_below_the_gap": 0.238, "electronic_polarisability_Å3_per_formula_unit": 25.5, "electronic_permittivity_tensor": [[6.97, 0, 1.13], [0, 9.28, 0], [1.13, 0, 9.13]], "born_charges_e": [{"site": "Y", "mean": 3.94, "tensor": [[4.14, 0, 0.47], [0, 4.16, 0], [0.1, 0, 3.52]]}, {"site": "Bi", "mean": 4.56, "tensor": [[2.54, 0, 1.3], [0, 5.56, 0], [1.55, 0, 5.57]]}, {"site": "Se1", "mean": -3.34, "tensor": [[-2.51, 0, 0.19], [0, -3.82, 0], [0.59, 0, -3.69]]}, {"site": "Se2", "mean": -2.32, "tensor": [[-1.14, 0, -0.59], [0, -3.49, 0], [-0.91, 0, -2.34]]}, {"site": "Se3", "mean": -2.84, "tensor": [[-3.03, 0, -1.36], [0, -2.42, 0], [-1.32, 0, -3.07]]}]}, "ground_state": {"method": "r²SCAN+rVV10", "program": "dft", "energy_above_hull_meV_per_atom": 36, "magnetic_order": "none"}, "run_times": {"this_property": ["HSE06 single point (10 atoms, 18 k-points): 20 s on 16 vCPUs (Intel Xeon).", "HSE06 DFPT permittivity and Born charges with their ground state (10 atoms, 18 k-points, further k-points of its own for the field's response): 14 min on 16 vCPUs (Intel Xeon).", "Together these used 3.9 vCPU-hours."]}}